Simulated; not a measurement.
{"subject": "InGaZnO₄ with I on 2.78% of the O sites (1.4×10²¹ cm⁻³)", "series": ["Dopants on 2.78% of the O sites of InGaZnO₄ (1.4×10²¹ cm⁻³)", "I on O in InGaZnO₄"], "host": {"name": "InGaZnO₄", "space_group": "R3m", "conventional_vectors_ang": {"a": [-1.655, 2.867, 0.0], "b": [3.311, 0.0, 0.0], "c": [0.0, 0.0, -25.765]}, "about": "Its lattice was relaxed beforehand in our DFT code, with r²SCAN. It's a crystal with its Ga and Zn in separate layers. Real IGZO has those mixed, and in transistors is mostly amorphous.", "conduction_edge_at": "Γ", "valence_edge_at": "0.33 of the way from Γ to Z"}, "cell": {"about": "One neutral dopant in a periodic cell with the undoped lattice, so the dopants form an ordered array, all of them substitutional, with no pairs, clusters or compensating defects. It doesn't show whether so much can be dissolved, or how much of it would be active in a real sample. In particular, one neutral dopant can't form a negative DX centre by taking another's electron.", "formula": "Zn9In9Ga9O35I", "nearest_dopants_apart_ang": 9.9, "vectors_ang": [[-4.966, 8.601, 0.0], [9.932, 0.0, 0.0], [4.966, -0.956, -8.588]]}, "structure": {"method": "r²SCAN in VASP 6.6.1 (our patched build), on a k-mesh of 3×3×3, through Γ, with our own optimiser. PBEsol first relaxed 9 starts with no symmetry in a cell of 63 atoms: the dopant on each of the 4 distinct sites, and on the best one or two, with its neighbours moved out or in, with a bond broken in either of two ways, and shaken. r²SCAN then relaxed the lowest few there, each with the symmetry that it nearly had, and the best once more with no symmetry and a bond stretched. A form with less symmetry is taken only if it's lower by about 0.03 eV. In r²SCAN, a dopant whose valence differs from the replaced atom's began with a moment, and unless one is given lost it, or was lower without it. A hybrid's own relaxation, which wasn't run, might trap a carrier that this leaves free.", "site": "O 3a, beside 1 Ga and 3 Zn", "point_group": "m", "dopant's_move_ang": 0.36, "bonds_ang": ["Zn 2.537", "Zn 2.537", "Zn 2.539", "Ga 2.597"], "the_replaced_atom's_bonds_ang": ["Ga 1.971", "Zn 1.993", "Zn 1.993", "Zn 1.993"], "atoms_near_the_dopant_ang": ["I 0.000 0.000 0.000", "Zn -2.168 1.245 -0.428", "Zn 2.168 1.245 -0.428", "Zn 0.000 -2.502 -0.430", "Ga 0.000 -0.027 2.597", "O -1.720 1.008 -2.280", "O 1.720 1.008 -2.280", "O 0.000 -1.915 2.359", "O 0.000 -2.019 -2.288", "O -1.642 0.938 2.415", "O 1.642 0.938 2.415", "In 0.000 -0.011 -3.269", "O 3.362 -0.010 0.385", "O -3.363 -0.010 0.385", "O -1.700 2.907 0.383", "O 1.701 2.907 0.383", "O 1.683 -2.930 0.383", "O -1.683 -2.930 0.383", "Zn 0.000 3.806 -0.181", "Zn 3.302 -1.920 -0.194", "Zn -3.302 -1.920 -0.194", "Ga -1.652 2.857 2.353", "Ga 1.652 2.857 2.353", "Ga 3.308 -0.004 2.352", "Ga -3.308 -0.004 2.352", "Ga 1.644 -2.874 2.352", "Ga -1.644 -2.874 2.352"], "notes": ["This cell's shape keeps only a mirror of the crystal's symmetry."]}, "lattice_strain": {"method": "r²SCAN in VASP 6.6.1 (our patched build): the doped cell's stress, less the undoped cell's and corrected for the plane waves' cutoff and the forces left on its atoms, over the host's stiffness. This is the strain that would free the cell, to first order, averaged over the dopant's orientations. It includes the free carriers' own effect. The bands below are at the undoped lattice, and the gap's further change is the undoped host's under this strain, in r²SCAN.", "known_error": "Against measured lattices, for 17 dopants in Si, Ge, diamond, GaAs, GaSb and two oxides, the median error in the strain over the dopants' density was 0.25 Å³, or 9%, with every sign right, which passed our check. In those oxides, Nb's in SrTiO₃ was 1% too large, and Sn's in In₂O₃ 37% too small. It has no layered host.", "mean_linear_strain_percent": 1.139, "by_axis_percent": {"across c": 0.663, "along c": 2.09}, "linear_strain_over_the_dopants'_density_ang3": 8.35, "gap's_further_change_eV": -0.156}, "bands": {"method": "Each method is a self-consistent run in VASP 6.6.1 (our patched build) on the structure above, with a Gaussian smearing of 0.08 eV and no spin–orbit coupling. Our own script unfolds its orbitals by projecting them on the host's Bloch states. A doped cell's band edge is where most of the weight of the host's edge state has gone, so the dopant's own states may lie in the gap beyond it. Where the dopant splits degenerate states, an edge or valley is the mean of those that fold onto one k-point of the cell. Changes are from the same cell with no dopant, and an edge's own shift is against the mean potential at the cores of the host's atoms beyond the dopant's neighbours. A share on an atom is that of the weight within all the atoms' spheres. Carriers count as free where over half of their orbital (or 35%, if that gives a whole number of them) lies on the host's few states nearest the edge, or nearly all on its nearest dozen, and the edge itself holds some. Two filled orbitals that share one such state evenly count as one. The plane waves reach 430 eV, with the PAW files Ga_d_GW, I_GW, In_d_GW, O_GW and Zn_GW. The undoped host's Fermi surface for that many carriers comes from fine k-meshes of its primitive cell, in the same method, at 0 K, and gives the rigid bands' values. The unfolded band's shift and slope at one pair of k-points then give the values with the dopant, and those with the same carriers in a uniform background in its place. Those points lie away from the array's Bragg planes, on HSE06's surface for the nearest of 0.5, 1, 2 or 3 carriers in the cell. An ordered array also slows an orbital just by mixing in the host's states that it folds nearby, as a random alloy wouldn't. So the slope is divided by that which the same mixture of up to 14 of the nearest would have in the rigid bands. The Fermi level and the edges keep the array's repulsion between those states, except among nearly level ones, whose mean is taken. The optical mass is ne²/ε₀ωp², with ωp unscreened, so a measured plasma edge lies lower by about √ε∞. It has no enhancement by phonons. None of these functionals has the carriers' dynamical screening, which narrows a real doped crystal's gap, and only the hybrid has part of their exchange. The absorption edge is the lowest vertical transition that the carriers don't block, whether or not it's allowed, with no excitons or band tails. The band that holds no carriers is taken to shift as its edge does. The array folds host states near the conduction edge onto each other, and the dopant's self-consistent potential mixes them. The scattering potential is the root-mean-square matrix element between those that first become nearly level, about 1.51 eV from the edge and 0.73 Å⁻¹ apart, times the cell's volume. Where a second band is nearly level at the same wavevector, the mean includes the element with it too, which may be zero by symmetry. In the Born approximation the rate of scattering between them goes as its square. It isn't a mobility, and says nothing of scattering between other states. It's left out where the dopant mixes them strongly with further levels. Levels are from the doped cell's valence edge, and their ranges are over the k-points that were run. The dopant's own are the states with over a quarter of their weight on it, within the energies that were looked at. For these levels, an edge that isn't well defined is taken as the undoped cell's, aligned by the potential at the cores, or, in a cell with no free carriers or partly filled band, as its lowest empty level, if that is higher.", "known_error": "The masses missed our check against measured plasma energies: for 10 pairs of host and dopant, HSE06's median error was 32%, and the meta-GGAs' 19 to 34%. In HSE06, Mo in In₂O₃ got no mass, and counts as a miss. P in Ge was within 1%, Sn in In₂O₃ about 10% too light, C in GaAs 45% too heavy, and Nb in SrTiO₃ 65% too light. Two labs' masses for Al in ZnO themselves differ by a factor of 1.8. The rise of the absorption edge, or of the Fermi level over the valence edge, missed our check: for 10 donors in oxides and GaN, HSE06's was always above the measured one, by a median of 0.24 eV, or 82%, and the meta-GGAs' by 0.23 to 0.29 eV. It had the right order in 39 of the 41 pairs of one lab's samples that differ by over 0.05 eV. The gap's narrowing by carriers missed our check: for Si in β-Ga₂O₃ and Zn in GaAs, HSE06 gave only about 12% of that inferred from measurements, and the meta-GGAs about 5%. In our tests on F in ZnO and Al in Si, a cutoff of 620 eV with finer grids moved the meta-GGAs' change of gap, Fermi level and mass by at most 1%. For Al in 54 atoms of Si, a finer k-mesh moved HSE06's by 3%, 1% and under 1%. The array's shape matters. For 147 dopants in two shapes of cell, scaled to one concentration, r²SCAN's change of gap differed by a median of 0.012 eV (28% of it), and for one in ten by over 0.04 eV, or more than its own size. Between two shapes of cell, for 120 donors and acceptors in r²SCAN, the dopant's effect on the Fermi level differed by a median of 0.006 eV (2% of its depth), and for one in ten by over 0.04 eV (9%). Its effect on the mass differed by under 4% of the mass for nine in ten.", "HSE06, a screened hybrid": {"k_mesh": "2×2×2, shifted off Γ", "spin": "It was run without spin.", "outcome": "Each dopant gives 1 free electron to the host's conduction band, or 1.4×10²¹ cm⁻³.", "undoped_gap_eV": 2.995, "conduction_edge": {"shift_eV": -0.15, "weight_kept_percent": 94, "on_the_dopant_percent": 1.3}, "valence_edge": {"note": "It isn't well defined, since the dopant spreads its weight over levels that lie well apart.", "split_between": [{"shift_eV": -0.239, "weight_percent": 41}, {"shift_eV": 0.27, "weight_percent": 27}]}, "free_electrons": {"with_the_dopant": {"fermi_level_above_the_conduction_edge_eV": 1.373, "optical_mass_in_electron_masses": 0.44, "unscreened_plasma_energy_eV": 2.07}, "undoped_in_a_uniform_background": {"gap_change_eV": -0.13, "fermi_level_above_the_conduction_edge_eV": 1.374, "absorption_edge's_rise_eV": 1.253, "optical_mass_in_electron_masses": 0.441, "unscreened_plasma_energy_eV": 2.06}, "undoped_with_rigid_bands": {"fermi_level_above_the_conduction_edge_eV": 1.329, "absorption_edge's_rise_eV": 1.338, "optical_mass_in_electron_masses": 0.453, "optical_mass_by_axis": {"across c": 0.424, "along c": 0.526}, "unscreened_plasma_energy_eV": 2.04, "states_at_the_fermi_level_per_eV_cm3": 2e+21}}, "band_at_the_fermi_surface": {"slope_over_the_undoped_band's": 1.03, "with_only_the_seven_nearest_put_down_to_the_array": 1.03, "with_the_array's_own_slowing": 1.01, "weight_kept_percent": 92, "on_the_dopant_percent": 1.6, "mostly_in_its_shell": "p", "on_the_replaced_atom_when_undoped_percent": 1.2}, "scattering_potential_for_electrons_eV_ang3": 42.0, "impurity_bands_in_the_gap": [{"mean_eV": 0.2, "range_eV": [0.07, 0.3], "filled_percent": 100, "on_the_dopant_percent": 36, "on_its_neighbours_percent": 7, "can_hold_electrons": 6}], "dopant's_own_levels": [{"shell": "p", "lies": "in the gap", "mean_eV": 0.2, "range_eV": [0.07, 0.29], "filled_percent": 100, "on_the_dopant_percent": 36}], "energies_looked_at_eV": [-1.4, 6.3]}, "r²SCAN, a meta-GGA": {"k_mesh": "5×5×5, through Γ", "spin": "It was run without spin.", "outcome": "Each dopant gives 1 free electron to the host's conduction band, or 1.4×10²¹ cm⁻³.", "undoped_gap_eV": 1.749, "conduction_edge": {"shift_eV": -0.004, "weight_kept_percent": 94, "on_the_dopant_percent": 1.2}, "valence_edge": {"note": "It isn't well defined, since the dopant spreads its weight over levels that lie well apart.", "split_between": [{"shift_eV": -0.316, "weight_percent": 32}, {"shift_eV": 0.025, "weight_percent": 44}]}, "free_electrons": {"with_the_dopant": {"fermi_level_above_the_conduction_edge_eV": 1.338, "optical_mass_in_electron_masses": 0.463, "unscreened_plasma_energy_eV": 2.01}, "undoped_in_a_uniform_background": {"gap_change_eV": -0.002, "fermi_level_above_the_conduction_edge_eV": 1.344, "absorption_edge's_rise_eV": 1.351, "optical_mass_in_electron_masses": 0.463, "unscreened_plasma_energy_eV": 2.01}, "undoped_with_rigid_bands": {"fermi_level_above_the_conduction_edge_eV": 1.338, "absorption_edge's_rise_eV": 1.346, "optical_mass_in_electron_masses": 0.464, "optical_mass_by_axis": {"across c": 0.444, "along c": 0.512}, "unscreened_plasma_energy_eV": 2.01, "states_at_the_fermi_level_per_eV_cm3": 2.1e+21}}, "band_at_the_fermi_surface": {"slope_over_the_undoped_band's": 1.0, "with_only_the_seven_nearest_put_down_to_the_array": 1.0, "with_the_array's_own_slowing": 0.98, "weight_kept_percent": 92, "on_the_dopant_percent": 1.6, "mostly_in_its_shell": "p", "on_the_replaced_atom_when_undoped_percent": 1.2}, "scattering_potential_for_electrons_eV_ang3": 34.0, "dopant's_own_levels": [{"shell": "p", "lies": "in the valence band", "mean_eV": -0.07, "range_eV": [-0.18, 0.04], "filled_percent": 100, "on_the_dopant_percent": 28}], "energies_looked_at_eV": [-1.5, 5.2]}, "TASK, a meta-GGA made for band gaps": {"k_mesh": "5×5×5, through Γ", "spin": "It was run without spin.", "outcome": "Each dopant gives 1 free electron to the host's conduction band, or 1.4×10²¹ cm⁻³.", "undoped_gap_eV": 2.672, "gap_change_eV": -0.053, "conduction_edge": {"shift_eV": -0.081, "weight_kept_percent": 94, "on_the_dopant_percent": 1.1}, "valence_edge": {"shift_eV": -0.028, "weight_kept_percent": 51, "on_the_dopant_percent": 22.0, "split_between": [{"shift_eV": -0.361, "weight_percent": 26}, {"shift_eV": -0.028, "weight_percent": 51}]}, "free_electrons": {"with_the_dopant": {"fermi_level_above_the_conduction_edge_eV": 1.257, "fermi_level_above_the_valence_edge_eV": 3.875, "absorption_edge's_rise_eV": 1.215, "optical_mass_in_electron_masses": 0.469, "unscreened_plasma_energy_eV": 2.0}, "undoped_in_a_uniform_background": {"gap_change_eV": -0.034, "fermi_level_above_the_conduction_edge_eV": 1.262, "absorption_edge's_rise_eV": 1.239, "optical_mass_in_electron_masses": 0.47, "unscreened_plasma_energy_eV": 2.0}, "undoped_with_rigid_bands": {"fermi_level_above_the_conduction_edge_eV": 1.249, "absorption_edge's_rise_eV": 1.26, "optical_mass_in_electron_masses": 0.474, "optical_mass_by_axis": {"across c": 0.443, "along c": 0.549}, "unscreened_plasma_energy_eV": 1.99, "states_at_the_fermi_level_per_eV_cm3": 2.1e+21}}, "band_at_the_fermi_surface": {"slope_over_the_undoped_band's": 1.01, "with_only_the_seven_nearest_put_down_to_the_array": 1.01, "with_the_array's_own_slowing": 0.98, "weight_kept_percent": 91, "on_the_dopant_percent": 1.4, "mostly_in_its_shell": "p", "on_the_replaced_atom_when_undoped_percent": 1.1}, "scattering_potential_for_electrons_eV_ang3": 49.0, "dopant's_own_levels": [{"shell": "p", "lies": "in the valence band", "mean_eV": -0.13, "range_eV": [-0.2, -0.07], "filled_percent": 100, "on_the_dopant_percent": 28}], "energies_looked_at_eV": [-1.5, 6.1]}, "LAK, a meta-GGA made for gaps and bonding": {"k_mesh": "5×5×5, through Γ", "spin": "It was run without spin.", "outcome": "Each dopant gives 1 free electron to the host's conduction band, or 1.4×10²¹ cm⁻³.", "undoped_gap_eV": 1.981, "conduction_edge": {"shift_eV": 0.018, "weight_kept_percent": 94, "on_the_dopant_percent": 1.2}, "valence_edge": {"note": "It isn't well defined, since the dopant spreads its weight over levels that lie well apart.", "split_between": [{"shift_eV": -0.335, "weight_percent": 30}, {"shift_eV": 0.006, "weight_percent": 46}]}, "free_electrons": {"with_the_dopant": {"fermi_level_above_the_conduction_edge_eV": 1.302, "optical_mass_in_electron_masses": 0.464, "unscreened_plasma_energy_eV": 2.01}, "undoped_in_a_uniform_background": {"gap_change_eV": 0.017, "fermi_level_above_the_conduction_edge_eV": 1.312, "absorption_edge's_rise_eV": 1.337, "optical_mass_in_electron_masses": 0.463, "unscreened_plasma_energy_eV": 2.02}, "undoped_with_rigid_bands": {"fermi_level_above_the_conduction_edge_eV": 1.309, "absorption_edge's_rise_eV": 1.317, "optical_mass_in_electron_masses": 0.464, "optical_mass_by_axis": {"across c": 0.443, "along c": 0.511}, "unscreened_plasma_energy_eV": 2.01, "states_at_the_fermi_level_per_eV_cm3": 2.1e+21}}, "band_at_the_fermi_surface": {"slope_over_the_undoped_band's": 1.0, "with_only_the_seven_nearest_put_down_to_the_array": 1.0, "with_the_array's_own_slowing": 0.98, "weight_kept_percent": 92, "on_the_dopant_percent": 1.6, "mostly_in_its_shell": "p", "on_the_replaced_atom_when_undoped_percent": 1.2}, "scattering_potential_for_electrons_eV_ang3": 37.0, "dopant's_own_levels": [{"shell": "p", "lies": "in the valence band", "mean_eV": -0.11, "range_eV": [-0.23, -0.01], "filled_percent": 100, "on_the_dopant_percent": 28}], "energies_looked_at_eV": [-1.5, 5.5]}, "agreement": "The methods agree on the number of free carriers. Against the rigid bands', the optical mass changes by no more than 8% in HSE06, r²SCAN, TASK and LAK."}, "run_times": ["PBEsol relaxation of a doped cell in VASP, 9 runs (63 atoms): 242 to 629 s each on 8 vCPUs (AMD EPYC, Intel Xeon).", "r²SCAN relaxation of a doped cell in VASP, 2 runs (63 atoms): 3,687 to 5,256 s each on 32 vCPUs (Intel Xeon).", "r²SCAN bands of the doped cell in VASP (63 atoms): 1,524 s on 32 vCPUs (Intel Xeon).", "r²SCAN stress of the doped cell in VASP (63 atoms): 8,786 s on 32 vCPUs (AMD EPYC).", "r²SCAN stress of the undoped cell in VASP (63 atoms): 3,792 s on 32 vCPUs (AMD EPYC).", "r²SCAN bands of the undoped cell in VASP (63 atoms): 2,263 s on 32 vCPUs (AMD EPYC).", "r²SCAN bands of the undoped cell with carriers in a uniform background in VASP (63 atoms): 2,370 s on 32 vCPUs (AMD EPYC).", "TASK bands of the doped cell in VASP (63 atoms): 3,181 s on 32 vCPUs (AMD EPYC).", "TASK bands of the undoped cell in VASP (63 atoms): 4,301 s on 32 vCPUs (AMD EPYC).", "TASK bands of the undoped cell with carriers in a uniform background in VASP (63 atoms): 6,111 s on 32 vCPUs (AMD EPYC).", "LAK bands of the doped cell in VASP (63 atoms): 1,839 s on 32 vCPUs (AMD EPYC).", "LAK bands of the undoped cell in VASP (63 atoms): 1,437 s on 32 vCPUs (Intel Xeon).", "LAK bands of the undoped cell with carriers in a uniform background in VASP (63 atoms): 2,678 s on 32 vCPUs (AMD EPYC).", "HSE06 bands of the doped cell in VASP (63 atoms): 6,651 s on 32 vCPUs (AMD EPYC).", "HSE06 bands of the undoped cell in VASP (63 atoms): 5,249 s on 32 vCPUs (AMD EPYC).", "HSE06 bands of the undoped cell with carriers in a uniform background in VASP (63 atoms): 11,354 s on 32 vCPUs (Intel Xeon)."]}